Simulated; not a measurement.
{"formula": "Mg3RhBi", "space_group": "Pmma", "property": "plasma frequency and Fermi velocity", "method": {"name": "r²SCAN", "program": "The DFT code and BoltzTraP2 26.3.1", "known_error": "In our tests on 28 metals, its plasma frequencies missed the measured ones by 13% in the median and were mostly too high, most of all in the magnets Fe and FeSn, at 1.7 and 2.6 times the measured."}, "notes": ["BoltzTraP2 interpolated the bands from 7788 irreducible k-points. The sums over the Fermi surface are at 300 K, without spin–orbit coupling. The plasma frequency is Drude's, unscreened. All electrons are taken to have one mean free path λ, which isn't calculated. Correlations that make electrons heavier are left out."], "structure": {"cell": {"a": 8.648, "b": 3.133, "c": 7.999}, "sites": [["Mg", "2e", 0.25, 0, 0.0419], ["Mg", "4i", 0.0359, 0, 0.7329], ["Rh", "2b", 0, 0.5, 0], ["Bi", "2f", 0.25, 0.5, 0.4697]], "relaxed_in": "r²SCAN", "starting_structure": "a calculated one from the Alexandria database"}, "values": {"plasma_frequency_eV": 4.96, "rms_fermi_velocity_1e5_m_per_s": 8.68, "resistivity_times_mean_free_path_1e-16_ohm_m2": 18.5, "lowest_plasma_frequency_eV": 4.08, "highest_plasma_frequency_eV": 6.07, "resistivity_times_mean_free_path_along_best_axis_1e-16_ohm_m2": 13.8, "resistivity_times_mean_free_path_along_worst_axis_1e-16_ohm_m2": 24.9}, "ground_state": {"method": "r²SCAN", "program": "dft", "energy_above_hull_meV_per_atom": 107, "magnetic_order": "none"}, "notes_on_the_results": {"notes": ["The plasma frequency is 6.07 eV along b, 4.49 along a and 4.08 along c, with a root mean square of 4.96. On their own k-mesh, these sums have 0.27 states per eV and atom at the Fermi level.", "The resistivity times λ is 13.8 × 10⁻¹⁶ Ω m² along b, 20.2 along a and 24.9 along c, with a harmonic mean of 18.5."]}, "run_times": {"this_property": ["r²SCAN single point with band energies, 16 runs (10 atoms, 216 k-points): from 9 s (bands at 78 k-points) to 40 s (bands at 1,558 k-points) on 16 vCPUs (AMD EPYC), summing to 6.0 min.", "BoltzTraP2, band interpolation and Boltzmann transport, 5 runs (10 atoms): from 8 s (4 bands, 78 irreducible k-points) to 45 s (5 bands, 2,856 irreducible k-points) on 4 vCPUs (Intel Xeon), summing to 89 s.", "BoltzTraP2, band interpolation and Boltzmann transport (10 atoms, 5 bands, 7,788 irreducible k-points): 4.0 min on 32 vCPUs (AMD EPYC).", "Together these used 3.8 vCPU-hours."]}}